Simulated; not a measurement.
{"formula": "InGa2Cl7", "space_group": "Pna2_1", "property": "surface energy and band edges", "of": {"face": "(0 0 1)", "terminations": ["Cl, with Cl at 1.06 Å beneath it as cut", "Cl, with Cl at 0.91 Å beneath it as cut"]}, "method": {"name": "r²SCAN+rVV10 on a slab, with HSE06 for the band edges that are marked so", "program": "dft", "known_error": "In our tests on ten faces, ionisation energies were on average 0.4 eV off in HSE06 and 0.8 in r²SCAN, and up to 1.1 and 1.7 too low (MgO), and seven faces' affinities 0.3 and 0.4 eV off on average, and up to 0.9 and 1.2; the surface energy is untested."}, "notes": ["The cut isn't flat, but goes round some atoms.", "The cut breaks 3.9 In–Cl (3.26 to 3.31 Å) bonds per nm², besides 3.9 In–Cl (3.57 to 3.62 Å) contacts, for the two new faces together.", "The slab's two sides differ, so its energy and stress are their means, and any pair of numbers is in the order of the terminations.", "The slab is bare and stoichiometric. A learned potential (PET-OMat) chose its cut and starting positions, from which r²SCAN+rVV10 relaxed it, with its middle held. A reconstruction may have been missed.", "The remaining notes are on the crystal's structure and ground state.", "The gap of a halide in r²SCAN+rVV10 is typically 25 to 35% too narrow, by our tests."], "structure": {"cell": {"a": 11.675, "b": 8.744, "c": 10.622}, "sites": [["In", "4a", 0.1127, 0.1311, 0], ["Ga", "4a", 0.1108, 0.621, 0.1334], ["Ga", "4a", 0.1769, 0.0725, 0.3758], ["Cl", "4a", 0.0036, 0.8083, 0.1933], ["Cl", "4a", 0.0151, 0.171, 0.3217], ["Cl", "4a", 0.0242, 0.4652, 0.0072], ["Cl", "4a", 0.1616, 0.8674, 0.4906], ["Cl", "4a", 0.2089, 0.5114, 0.2787], ["Cl", "4a", 0.2044, 0.5497, 0.7221], ["Cl", "4a", 0.2441, 0.7492, 0.0107]], "relaxed_in": "r²SCAN+rVV10", "starting_structure": "a calculated one from the Materials Project", "slab": {"atoms": 120, "thickness_A": 31.9, "surface_cell": {"a": 8.74, "b": 11.67, "gamma": 90.0}}}, "values": {"mean_surface_energy_J_per_m2": 0.16, "ionisation_energy_eV": [7.53, 7.49], "electron_affinity_eV": [3.63, 3.58], "ionisation_energy_hse06_eV": [7.88, 7.84], "electron_affinity_hse06_eV": [3.29, 3.25], "mean_tensile_surface_stress_averaged_over_directions_N_per_m": 0.1, "outer_atoms_move_out_from_slab_middle_A": [{"Cl": 0.14}, {"Cl": 0.13}]}, "ground_state": {"method": "r²SCAN+rVV10", "program": "dft", "energy_above_hull_meV_per_atom": 0, "magnetic_order": "none"}, "run_times": {"this_property": ["The learned potential PET-OMat, first guess at the structure, which DFT may not use (40 atoms): 15 s on 4 vCPUs (Intel Xeon).", "The learned potential PET-OMat, screening and relaxations of candidate slabs, 3 runs (at most 128 atoms): from 1.7 min (1 face) to 11 min (14 faces) on 16 vCPUs (AMD EPYC), summing to 15 min.", "r²SCAN+rVV10 relaxation in a fixed cell, 6 runs (4 k-points, cell with vacuum): from 32 s (40 atoms, 6 steps) to 3.0 min (120 atoms, 7 steps) on 16 vCPUs (Intel Xeon), summing to 11 min.", "r²SCAN+rVV10 single point, 13 runs: from 10 s (40 atoms, 18 k-points) to 2.5 min (120 atoms, 6 k-points, cell with vacuum) on 16 vCPUs (Intel Xeon), summing to 12 min.", "r²SCAN+rVV10 single point with band energies, 4 runs: from 11 s (40 atoms, 8 k-points, bands at 1 k-point) to 5.9 min (120 atoms, 4 k-points, bands at 14 k-points, cell with vacuum) on 16 vCPUs (Intel Xeon), summing to 13 min.", "HSE06 single point with band energies (40 atoms, 4 k-points, bands at 1 k-point): 31 s on 32 vCPUs (Intel Xeon).", "HSE06 single point, 3 runs (4 k-points, cell with vacuum): from 1.7 min (40 atoms) to 7.7 min (80 atoms) on 16 vCPUs (Intel Xeon), summing to 14 min.", "Together these used 18 vCPU-hours.", "These runs were for 3 cuts of its faces together."]}}